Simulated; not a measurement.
{"formula": "TaRhTe4", "space_group": "Pmn2_1", "property": "plasma frequency and Fermi velocity", "method": {"name": "r²SCAN+rVV10", "program": "The DFT code and BoltzTraP2 26.3.1", "known_error": "In our tests on 28 metals, its plasma frequencies missed the measured ones by 13% in the median and were mostly too high, most of all in the magnets Fe and FeSn, at 1.7 and 2.6 times the measured."}, "notes": ["BoltzTraP2 interpolated the bands from 1073 irreducible k-points. The sums over the Fermi surface are at 300 K, without spin–orbit coupling. The plasma frequency is Drude's, unscreened. All electrons are taken to have one mean free path λ, which isn't calculated. Correlations that make electrons heavier are left out."], "caution": "Some of these results are doubtful; see the notes after them.", "values": {"plasma_frequency_eV": 1.09, "rms_fermi_velocity_1e5_m_per_s": 3.17, "resistivity_times_mean_free_path_1e-16_ohm_m2": 141, "lowest_plasma_frequency_eV": 0.66, "highest_plasma_frequency_eV": 1.6, "resistivity_times_mean_free_path_along_best_axis_1e-16_ohm_m2": 70.3, "resistivity_times_mean_free_path_along_worst_axis_1e-16_ohm_m2": 294}, "structure": {"cell": {"a": 3.778, "b": 12.67, "c": 13.324}, "sites": [["Rh", "2a", 0, 0.0343, 0], ["Rh", "2a", 0, 0.2516, 0.4927], ["Ta", "2a", 0, 0.5534, 0.0035], ["Ta", "2a", 0, 0.7679, 0.4921], ["Te", "2a", 0, 0.0652, 0.3987], ["Te", "2a", 0, 0.1762, 0.8505], ["Te", "2a", 0, 0.3507, 0.1064], ["Te", "2a", 0, 0.3916, 0.645], ["Te", "2a", 0, 0.5655, 0.3915], ["Te", "2a", 0, 0.693, 0.856], ["Te", "2a", 0, 0.848, 0.0935], ["Te", "2a", 0, 0.9108, 0.6369]], "relaxed_in": "r²SCAN+rVV10", "starting_structure": "a calculated one from the Materials Project"}, "ground_state": {"method": "r²SCAN+rVV10", "program": "dft", "energy_above_hull_meV_per_atom": 0, "magnetic_order": "none"}, "notes_on_the_results": {"notes": ["The plasma frequency is 1.60 eV along a, 0.77 along c and 0.66 along b, with a root mean square of 1.09. On their own k-mesh, these sums have 0.12 states per eV and atom at the Fermi level.", "The resistivity times λ is 70.3 × 10⁻¹⁶ Ω m² along a, 274 along c and 294 along b, with a harmonic mean of 141.", "In this method it has few carriers, whose number rests on a slight overlap of the bands, so these figures are only rough."]}, "run_times": {"this_property": ["r²SCAN+rVV10 single point with band energies, 10 runs (24 atoms, 99 k-points): from 61 s (bands at 32 k-points) to 5.9 min (bands at 537 k-points) on 16 vCPUs (AMD EPYC), summing to 36 min.", "BoltzTraP2, band interpolation and Boltzmann transport, 5 runs (24 atoms, 8 bands): from 3 s (32 irreducible k-points) to 10 s (1,073 irreducible k-points) on 4 vCPUs (AMD EPYC), summing to 23 s.", "Together these used 9.6 vCPU-hours."]}}